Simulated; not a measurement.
{"formula": "Mn3SiS2F6", "space_group": "C2", "property": "lattice thermal conductivity", "of": {"temperature_K": 300}, "method": {"name": "the phonons' Boltzmann equation with three-phonon, four-phonon and isotope scattering but none by spins, and wave-like tunnelling between branches, on forces from r²SCAN+U", "program": "The DFT code, phono3py 4.13 and FourPhonon 1.3, with our own scripts for the force constants", "known_error": "In our test of r²SCAN near 300 K on 7 crystals with such strongly damped phonons, it was typically a factor of 1.4 from the measured value, and mostly too low. None of those was a metal or a magnet, or held hydrogen."}, "notes": ["The crystal is taken as perfectly ordered, and any mixing of its elements on one kind of site, as in a solid solution, would usually lower the conductivity, and greatly if their masses differ widely.", "The conductivity is a mean over directions, for the perfect lattice as it is at 0 K, whether or not that survives to this temperature.", "The force constants were fitted to the forces in 70 randomly displaced supercells, with Born charges found by perturbation theory with PBEsol+U, on the crystal as relaxed in that, with a U of 3.9 eV on Mn.", "The strongest bonds set the cubic forces' share, which says little of a loosely held atom.", "The carriers' medians are weighted by the heat that each mode carries, and that of the free path needn't be the product of the other two. These medians follow whichever modes still carry the heat, so more scattering can raise them.", "Branches are counted from the lowest at each wavevector.", "The phonons' mesh has 594 wavevectors, and a listed mode's share of the heat is that of all its equivalent wavevectors together. The modes nearest Γ also stand for the longer waves that the mesh misses, so their shares, and those of the lowest frequencies, depend on the mesh. The four-phonon rates are sampled at random, so the lifetime and share of a mode that is scattered mostly that way can be far off.", "Tunnelling between branches is in the conductivity, and is left out of the shares of the heat and of the medians.", "An element's sites are numbered in the order in which the structure lists them.", "The heat capacity and the diffusivity too are the vibrations' alone.", "Wavevectors q are in the reciprocal axes of the conventional cell.", "The remaining notes are on the crystal's structure and ground state.", "In our tests on five chlorides and bromides, the gap in r²SCAN with a U was up to 1.5 eV too narrow. We have tested no fluoride, whose gap may be several eV too narrow.", "r²SCAN+U can choose the wrong magnetic order, or give one to a crystal that really has none."], "caution": "Some of these results are doubtful; see the notes after them.", "structure": {"cell": {"a": 12.866, "b": 6.07, "c": 4.383, "beta": 94.44}, "sites": [["Mn", "2a", 0, 0, 0], ["Mn", "4c", 0.2421, 0.1639, 0.7344], ["Si", "2b", 0, 0.514, 0.5], ["S", "4c", 0.1832, 0.0255, 0.218], ["F", "4c", 0.0526, 0.7139, 0.7342], ["F", "4c", 0.0539, 0.3116, 0.7323], ["F", "4c", 0.1078, 0.512, 0.3058]], "relaxed_in": "r²SCAN+U (U = 1.7 eV on Mn)", "starting_structure": "a calculated one from the Open Quantum Materials Database"}, "values": {"conductivity_W_per_m_K": 1.3, "conductivity_by_axis_W_per_m_K": {"a": 1.1, "b": 1.0, "c": 1.8}, "isotopically_pure_conductivity_W_per_m_K": 1.3, "conductivity_in_100_nm_grains_W_per_m_K": 1.2, "conductivity_by_axis_within_one_100_nm_grain_W_per_m_K": {"a": 0.97, "b": 0.92, "c": 1.6}, "frequency_below_which_heat_is_carried_in_100_nm_grains_cm-1": {"50%": 68, "90%": 297}, "percent_of_heat_by_the_lowest_three_branches_in_100_nm_grains": 59, "lattice_thermal_diffusivity_mm2_per_s": 0.55, "isochoric_heat_capacity_MJ_per_m3_K": 2.38, "heat_carriers": {"median_free_path_nm": 4.6, "median_speed_km_per_s": 2.3, "median_lifetime_ps": 2.3, "percent_of_heat_capacity_that_carries_half_the_heat": 1.5}, "frequency_below_which_heat_is_carried_cm-1": {"50%": 62, "90%": 281}, "percent_of_heat_by_frequency_cm-1": {"0 to 50": 39, "50 to 100": 31, "100 to 150": 10, "150 to 200": 5, "200 to 250": 2, "250 to 300": 3, "300 to 350": 2, "350 to 400": 1, "400 to 450": 0, "450 to 500": 1, "over 500": 4}, "percent_of_heat_by_branch": {"1": 17, "2": 27, "3": 19, "4": 4, "5": 3, "6": 3, "7 to 36": 27}, "modes_that_carry_the_most_heat": [{"branch": 3, "at": "q = (0, 0, 1/11)", "equivalent_wavevectors": 2, "frequency_cm-1": 36, "speed_km_per_s": 5.0, "lifetime_ps": 9.5, "percent_of_heat": 3.4}, {"branch": 1, "at": "q = (0, 0, 1/11)", "equivalent_wavevectors": 2, "frequency_cm-1": 17, "speed_km_per_s": 2.6, "lifetime_ps": 29, "percent_of_heat": 2.6}, {"branch": 1, "at": "q = (1/3, 0, 0)", "equivalent_wavevectors": 2, "frequency_cm-1": 22, "speed_km_per_s": 2.4, "lifetime_ps": 22, "percent_of_heat": 2.3}, {"branch": 2, "at": "q = (1/3, 0, 0)", "equivalent_wavevectors": 2, "frequency_cm-1": 24, "speed_km_per_s": 2.8, "lifetime_ps": 15, "percent_of_heat": 2.1}, {"branch": 1, "at": "q = (0, 1/9, 1/11)", "equivalent_wavevectors": 4, "frequency_cm-1": 21, "speed_km_per_s": 2.5, "lifetime_ps": 14, "percent_of_heat": 2.0}, {"branch": 3, "at": "q = (1/3, 1/9, 0)", "equivalent_wavevectors": 4, "frequency_cm-1": 52, "speed_km_per_s": 4.5, "lifetime_ps": 3.6, "percent_of_heat": 2.0}, {"branch": 2, "at": "q = (0, 1/9, 1/11)", "equivalent_wavevectors": 4, "frequency_cm-1": 26, "speed_km_per_s": 2.6, "lifetime_ps": 10, "percent_of_heat": 1.7}, {"branch": 3, "at": "q = (1/3, 0, −1/11)", "equivalent_wavevectors": 2, "frequency_cm-1": 47, "speed_km_per_s": 4.2, "lifetime_ps": 6.5, "percent_of_heat": 1.6}], "heat_capacity_weighted_anharmonic_linewidth_percent_of_frequency": 4.2, "cubic_forces_at_classical_thermal_displacements_percent_of_harmonic": 16, "four_phonon_percent_of_heat_carrying_phonons_scattering": 22, "tunnelling_percent_of_conductivity": 21}, "ground_state": {"method": "r²SCAN+U", "program": "dft", "energy_above_hull_meV_per_atom": 60, "magnetic_order": "ferrimagnetic"}, "notes_on_the_results": {"notes": ["The forces are those of the ferrimagnetic state that was calculated, at 0 K. Its spins then have less symmetry than the crystal, so the fit averages the force constants over their domains, and misses the harmonic forces by 1.1%. Heat that the spins carry is left out, and so is their scattering of phonons. That scattering would lower the lattice's part, above all where the spins are disordered. In our test at 300 K, MnF₂, MnO and MnTe, and NiO and Fe₂O₃ with a U, came out at 0.7 to 1.4 times their measured conductivities, but Cr₂O₃ at 3.4 times.", "The conductivity would be 28% higher without four-phonon scattering, and 1% lower in the relaxation-time approximation.", "Our own correction for the longest sound waves, which phono3py's mesh samples poorly, gives 10% of the conductivity.", "The grains' walls are taken to scatter every phonon. The conductivity in grains includes 0.27 W/(m K) of tunnelling, which was calculated again with the walls' scattering added to the modes' widths. The values by axis within one grain include tunnelling.", "Tunnelling isn't calculated again for the mean values without four-phonon scattering and with one isotope of each element, but is held at 0.27 W/(m K).", "By the fitted force constants, the lowest optical mode at Γ is 82 cm⁻¹, with 85% of its kinetic energy on Mn (71% on Mn2 and 14% on Mn1) and 12% on S; and the lowest mode of the waves that double the cell, at the zone-boundary point q = (1, 0, 0), is 45 cm⁻¹, with 60% of its kinetic energy on Mn (58% on Mn2) and 29% on F (12% on F2 and 10% on F3). A mode can be low because its atoms are heavy, so these shares needn't show which atom is held most loosely.", "At 300 K its phonons are strongly damped. Heat then also shifts their frequencies, which is left out, and can change the value by a third or more.", "A separate calculation of its harmonic spectrum, by frozen waves, found no imaginary mode at its own wavevectors.", "The remaining notes are on the crystal's structure and ground state.", "The crystal's relaxation began in space group P-3m1 with 12 atoms in the primitive cell, and didn't keep that symmetry.", "In rougher runs, whose k-points may differ, another magnetic order lies only 2.9 meV per Mn below the one that is given, and has a gap in r²SCAN+U that is about 0.7 eV wider."]}, "run_times": {"this_property": ["Drawing of randomly displaced supercells: 2 s on 4 vCPUs (AMD EPYC).", "r²SCAN+U single point, 74 runs (spin-polarised): from 10 s (72 atoms, 2 k-points) to 56 s (120 atoms, 6 k-points) on 16 vCPUs (AMD EPYC), summing to 35 min.", "PBEsol+U single point, 3 runs (spin-polarised): from 17 s (24 atoms, 40 k-points) to 33 s (24 atoms, 120 k-points) on 16 vCPUs (AMD EPYC), summing to 68 s.", "PBEsol+U relaxation (24 atoms, 40 k-points, spin-polarised, 7 steps): 48 s on 16 vCPUs (AMD EPYC).", "PBEsol+U single point with band energies, 2 runs (12 atoms, 240 k-points, spin-polarised): 17 s (bands at 29 k-points) and 39 s (bands at 185 k-points) on 16 vCPUs (AMD EPYC).", "PBEsol+U DFPT permittivity and Born charges with their ground state (12 atoms, 96 k-points, further k-points of its own for the field's response, spin-polarised): 51 s on 16 vCPUs (AMD EPYC).", "phono3py and FourPhonon, phonon Boltzmann transport with three-phonon scattering and randomly sampled four-phonon processes, after a fit of force constants to given forces (12 atoms, 594 three-phonon q-points): 7.3 min on 16 vCPUs (AMD EPYC).", "Together these used 12 vCPU-hours."]}}